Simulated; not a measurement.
{"formula": "LaMn4Ga8", "space_group": "I4/mmm", "property": "a calculation that gave no result", "of": {"calculation": "magnetocrystalline anisotropy", "settings": {"functional": "r2SCAN", "self-consistent": false}}, "method": {"name": "magnetocrystalline anisotropy, for the crystal as relaxed in r²SCAN", "program": "dft"}, "notes": ["The remaining notes are on the crystal's structure and ground state.", "A non-collinear magnetic order, of which none was calculated, may be lower.", "r²SCAN can give a metal moments that are too large, or that the real one lacks, and can choose the wrong order."], "caution": "The crystal's structure or ground state is in some doubt; see the notes after the results.", "structure": {"cell": {"a": 9.013, "c": 5.306}, "sites": [["La", "2a", 0, 0, 0], ["Mn", "8f", 0.25, 0.25, 0.25], ["Ga", "8i", 0.3448, 0, 0], ["Ga", "8j", 0.264, 0.5, 0]], "relaxed_in": "r²SCAN", "starting_structure": "a calculated one from the Alexandria database"}, "ground_state": {"method": "r²SCAN", "program": "dft", "energy_above_hull_meV_per_atom": 63, "magnetic_order": "antiferromagnetic"}, "notes_on_the_results": {"notes": ["The anisotropy is not settled, since the spins' response to spin–orbit coupling comes out unstable. An unstable response may be the method's fault, or the calculated collinear order may be no minimum.", "The remaining notes are on the crystal's structure and ground state.", "In its magnetic order, a distortion strains the crystal by up to 0.4% and shifts atoms by up to 0.04 Å, which is averaged out in the structure that is given."]}, "run_times": {"this_calculation": ["r²SCAN single point with force-theorem magnetic anisotropy, stopped by an error, 3 runs (26 atoms, 98 k-points, spin-polarised): 4.5 to 19 min each on 16 vCPUs (AMD EPYC), summing to 30 min."]}}